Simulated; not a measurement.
{"formula": "Mg3MoN4", "space_group": "Pmn2_1", "property": "spin–orbit splittings at the band edges", "method": {"name": "r²SCAN with spin–orbit coupling", "program": "dft", "known_error": "In our tests on 11 semiconductors with no atom heavier than tellurium, r²SCAN's split-off energies were typically 5% under the measured ones (in Carrier and Wei, arXiv:cond-mat/0403409), while its gaps are usually too narrow, and its spin splittings have had only one test against measurement (Sakano et al., arXiv:1205.3005)."}, "notes": ["The bands, and so the gap, were made self-consistent with spin–orbit coupling, with no atom moved.", "Coordinates of k are in the reciprocal axes of the conventional cell.", "The remaining notes are on the crystal's structure and ground state.", "The gap in r²SCAN is typically 20 to 30% too narrow, by our tests."], "caution": "The crystal's structure or ground state is in some doubt; see the notes after the results.", "values": {"r²SCAN_gap_without_the_coupling_eV": 3.45, "r²SCAN_gap_with_the_coupling_eV": 3.44, "valence_top_at": "near k = (0.01, 0, 0.38)", "conduction_bottom_at": "zone-boundary point k = (0.5, 0, 0.5)", "valence_spin_splitting_meV": 0, "conduction_spin_splitting_meV": 0, "conduction_spin_splitting_coefficient_α_eV_Å": "under 0.05"}, "structure": {"cell": {"a": 6.727, "b": 5.816, "c": 5.227}, "sites": [["Mg", "2a", 0, 0.1612, 0], ["Mg", "4b", 0.2476, 0.3309, 0.4993], ["Mo", "2a", 0, 0.8293, 0.4905], ["N", "2a", 0, 0.1351, 0.5967], ["N", "2a", 0, 0.8266, 0.1379], ["N", "4b", 0.2306, 0.6774, 0.5974]], "relaxed_in": "r²SCAN", "starting_structure": "a calculated one from the Materials Project"}, "ground_state": {"method": "r²SCAN", "program": "dft", "energy_above_hull_meV_per_atom": 0, "magnetic_order": "none"}, "notes_on_the_results": {"notes": ["Without the coupling, neither edge is a threefold level that lies clear of the other bands, so no split-off energy is given.", "Spins at the valence edge: the band's two branches lie within 1 meV of each other. The edge lies 0.144 Å⁻¹ from the zone-boundary point k = (0, 0, 0.5), where time reversal makes them meet, and 71 meV higher than the band there. That is more than the splitting, so the edge has been moved by something else, and no Rashba coefficient describes it.", "Spins at the conduction edge: the band's two branches lie within 1 meV of each other. Near the zone-boundary point k = (0.5, 0, 0.5) they have no splitting that is linear in k, or one with a coefficient under 0.05 eV Å.", "The remaining notes are on the crystal's structure and ground state.", "Learned potentials relaxed some other structures of this formula and put them higher, and DFT didn't calculate them, so one may still be lower."]}, "run_times": {"this_property": ["r²SCAN+SOC single point with band energies (16 atoms, 48 k-points, with a search for the band edges): 2.4 min on 16 vCPUs (AMD EPYC)."]}}